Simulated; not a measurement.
{"formula": "Hf4IrAs", "space_group": "P4/mcc", "property": "relaxed structure and formation energy", "method": {"name": "r²SCAN", "program": "our DFT code", "known_error": "On alloys and other crystals with few anions or none in our tests, it missed measured formation enthalpies by 0.05 eV per atom and volumes by 1.5% on average. Its competing phases and elements may have used any of our builds. Put on one zero, their energies agreed within 0.13 meV per atom in nine of ten, but about one magnetic run in fifty ended in another state."}, "notes": ["A learned potential took the relaxation's first steps, and DFT finished it. No distortion of lower symmetry was looked for, except any that an order of spins or orbitals brings, so the crystal may be unstable against one.", "The values with spin–orbit coupling rest on a further run, with no atom moved. All the others leave it out.", "The hull is built from a list of measured and predicted phases of these elements, in the same method. Most of those were relaxed by a learned potential and then loosely by DFT, which in a few left the potential's cell as it was.", "In our tests the cohesive energies of 22 transition metals missed by 0.4 eV per atom on average, and a compound carries its elements' errors in proportion.", "The states at the Fermi level are averaged over about 0.1 eV.", "The formation energy is relative to hcp Hf, fcc Ir and black As (not its usual form).", "Our list of phases has no other structure of this formula, so none was compared."], "structure": {"cell": {"a": 6.486, "c": 5.556}, "sites": [["Hf", "8m", 0.1559, 0.3336, 0], ["Ir", "2a", 0, 0, 0.25], ["As", "2c", 0.5, 0.5, 0.25]], "relaxed_in": "r²SCAN", "before_relaxation": {"source": "a calculated one, made by putting other elements into a structure from the Materials Project or the Crystallography Open Database and relaxing it with the learned potential PET-OMat", "space_group": "P4/mcc", "cell": {"a": 6.557, "c": 5.505}, "sites": [["Hf", "8m", 0.1549, 0.3326, 0], ["Ir", "2a", 0, 0, 0.25], ["As", "2c", 0.5, 0.5, 0.25]]}}, "values": {"formation_energy_eV_per_atom": -0.786, "energy_above_hull_meV_per_atom": 72, "cohesive_energy_eV_per_atom": 6.69, "band_gap_eV": 0.0, "states_at_fermi_level_per_eV_per_atom": 0.75, "unenhanced_sommerfeld_coefficient_mJ_per_K2_per_mol_of_atoms": 1.78, "density_g_per_cm3": 13.94, "volume_Å3_per_atom": 19.48, "magnetic_order": "none", "formation_energy_with_spin_orbit_eV_per_atom": -0.795, "band_gap_with_spin_orbit_eV": 0.0, "states_at_fermi_level_with_spin_orbit_per_eV_per_atom": 0.79, "dimensions_of_bonding": 3, "is_polar": false, "nearest_neighbours_Å": {"Hf–Ir": 2.76, "As–As": 2.78}, "neighbours": {"Hf": "2 Ir at 2.76 Å, 2 As at 2.84 Å and 11 Hf at 2.96 to 3.52 Å", "Ir": "8 Hf at 2.76 Å and 2 Ir at 2.78 Å", "As": "2 As at 2.78 Å and 8 Hf at 2.84 Å"}, "lowest_mixture_of_other_formulas": [{"formula": "Hf2As", "space_group": "Pnnm", "share_of_atoms": 0.5, "formation_energy_eV_per_atom": -0.904, "structure_is_from": "the Materials Project"}, {"formula": "Hf2Ir", "space_group": "Pnma", "share_of_atoms": 0.5, "formation_energy_eV_per_atom": -0.812, "structure_is_from": "OQMD"}], "energy_above_that_mixture_meV_per_atom": 72}, "repeats": [{"of": "relaxation and ground state", "report": ["VASP relaxed Hf₄IrAs again in r²SCAN, from our DFT code's structure but with its own starting spins, with VASP's own PAW files and energies of the elements. Our DFT code's values are in brackets.", "It has space group P4/mcc, with a = 6.467 Å (6.486 Å), c = 5.566 Å (5.556 Å), and no atom shifted by more than 0.003 Å within the cell.", "Formation energy: −0.800 eV per atom (−0.786).", "Volume: 19.40 Å³ per atom (19.48).", "Gap: 0.00 eV (0.00)."], "run_times": {"this_calculation": ["The learned potential PET-OMat, finite-difference Hessian to precondition DFT's relaxation (12 atoms): 9 s on 4 vCPUs (AMD EPYC)."]}}], "notes_on_the_results": {"notes": ["No lower state came from starting with parallel or opposed spins."]}, "run_times": {"relaxation_and_ground_state": ["The learned potential PET-MAD, first guess at the structure, which DFT may not use (12 atoms): 9 s on 4 vCPUs (AMD EPYC).", "Our DFT code, r²SCAN single point, 12 runs (12 atoms): from 19 s (128 k-points, light settings) to 71 s (128 k-points, spin-polarised, light settings) on 4 vCPUs (Intel Xeon), summing to 9.2 min.", "Our DFT code, r²SCAN relaxation, 2 runs (12 atoms): 14 s (160 k-points, 6 steps) and 20 s (384 k-points, 5 steps) on 16 vCPUs (Intel Xeon).", "Our DFT code, r²SCAN single point with band energies (12 atoms, 180 k-points, bands at 100 k-points): 19 s on 16 vCPUs (Intel Xeon).", "Our DFT code, r²SCAN single point with density of states (12 atoms, 108 k-points, 864-point k-mesh for the density of states): 12 s on 16 vCPUs (Intel Xeon).", "Our DFT code, r²SCAN+SOC single point with density of states (12 atoms, 108 k-points, 864-point k-mesh for the density of states): 1.8 min on 16 vCPUs (Intel Xeon).", "Together these used 83 vCPU-minutes."]}}